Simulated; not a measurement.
{"formula": "Fr2MnTe2", "space_group": "Ibam", "property": "magnetic ordering temperature, exchange couplings and magnons", "method": {"name": "r²SCAN linear response, with a classical Monte Carlo", "program": "The DFT code and UppASD 6.0.2", "known_error": "On insulators it came within a fifth of the measured ordering temperature for 10 of 16 in our first test, but within a quarter for only 3 of 11 in a second, where it gave 0.5 to 5 times the measured one."}, "notes": ["These values belong to the calculated collinear order, which may well not be the real one, and another order would have others.", "The spins are turned slightly, with all the electrons free to relax, and the energy is mapped on E = −Σ J e·e over pairs of unit vectors, so a positive J favours parallel spins.", "The response is on a k-mesh of 48 points, with 112 empty bands and a smearing of 0.05 eV.", "The model leaves out anisotropy, which can hold a collinear order against a small gain.", "The Curie–Weiss temperature is much rougher than an ordering temperature, and can have the wrong sign where couplings compete.", "A coupling's neighbours are the number of such pairs that an atom of its first site has, on average.", "With the same couplings, quantum spins S would have mean-field and Curie–Weiss temperatures (S + 1)/S times as large as these classical ones.", "For Cr, Mn, Fe and Ni, r²SCAN's couplings are about 1.1 to 1.7 times too strong (judging by Alaei et al., arXiv:2504.15764). Classical spins order too low, which partly hides that in the temperature.", "The values leave out spin–orbit coupling.", "The remaining notes are on the crystal's structure and ground state.", "Nearly all the compounds of Fr from which the hull is built are copies of like elements' compounds, so a missing competing phase is likelier than usual.", "Without a U, the gap in r²SCAN+rVV10 of a compound with moments on an open d shell can be several times too narrow.", "With spin–orbit coupling a gap in r²SCAN+rVV10 is usually too narrow, so it needn't be nearer the real one than the gap without.", "r²SCAN+rVV10 can choose the wrong magnetic order, or give one to a crystal that really has none."], "caution": "Some of these results are doubtful; see the notes after them.", "values": {"neel_temperature_K": null, "mean_field_temperature_K": 358, "curie_weiss_temperature_K": -375, "model_keeps_the_order": false, "magnon_bandwidth_meV": null, "mean_spins_with_what_they_induce_μB": {"Mn": 4.89}, "chief_couplings": [{"pair": "Mn–Mn", "distance_Å": 3.57, "neighbours": 2, "spins": "opposed", "J_meV": -47.2}, {"pair": "Mn–Mn", "distance_Å": 7.14, "neighbours": 2, "spins": "parallel", "J_meV": -1.1}, {"pair": "Mn–Mn", "distance_Å": 9.43, "neighbours": 8, "spins": "parallel", "J_meV": -0.02}]}, "structure": {"cell": {"a": 8.026, "b": 15.49, "c": 7.142}, "sites": [["Fr", "8j", 0.1666, 0.3527, 0], ["Mn", "4a", 0, 0, 0.25], ["Te", "8j", 0.1796, 0.0983, 0]], "relaxed_in": "r²SCAN+rVV10", "starting_structure": "a guess, made by putting other elements into another crystal's structure, with its cell estimated from like compounds, by learned potentials and a fit to DFT's volumes"}, "ground_state": {"method": "r²SCAN+rVV10", "program": "dft", "energy_above_hull_meV_per_atom": 0, "magnetic_order": "antiferromagnetic"}, "notes_on_the_results": {"notes": ["In this calculation it is an insulator.", "All of one atom's couplings add up to: Mn +92.2 meV. In such a sum each counts as positive where it favours this order. The model fades them out between 7 and 14 Å, and each sum is of the faded ones, though the chief couplings are given whole. In the model, parallel spins lie 95 meV per spin above this order, with the structure held.", "Cooled in UppASD, the model ends in a spiral or canted state, 0.09 meV per spin below this order. That gain is 0.2% of the cooled state's energy. In that state the Mn–Mn pairs at 9.43 Å that are parallel in this order have a mean cosine of −0.98, and the Mn–Mn pairs at 11.27 Å that are opposed in this order have a mean cosine of +0.98.", "In a classical Monte Carlo (UppASD) the cooled state orders at 21 K, against 358 K in mean field. Since that state isn't the collinear order that was calculated, only the mean-field figure, which is nearly the same for both, is given as a value. Its couplings of over a twentieth of the strongest join the spins only into chains. The Monte Carlo's figure then rests on what little holds the order together, and on the shape of the sample that was simulated, so it isn't given as a value. Whether and where the real crystal orders would also depend on quantum fluctuations and on the anisotropy, which is left out."]}, "run_times": {"this_property": ["r²SCAN single point (10 atoms, 32 k-points, spin-polarised, light settings): 69 s on 4 vCPUs (Intel Xeon).", "r²SCAN single point with exchange couplings (10 atoms, 48 k-points, spin-polarised): 4.0 min on 16 vCPUs (Intel Xeon).", "UppASD, classical Heisenberg Monte Carlo temperature scan with the model's ground state (2 spins and 48 couplings per cell, supercells of some thousands of spins): 29 s on 16 vCPUs (AMD EPYC).", "Together these used 77 vCPU-minutes."]}}